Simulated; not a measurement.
{"formula": "BaSrBiInO6", "space_group": "P4_2/nnm", "property": "band gap", "method": {"name": "HSE06, without phonons or spin–orbit coupling, but for the values that name the coupling", "program": "dft", "known_error": "In our tests on 31 oxides and halides of Zn, Cd, Ga, In, Ge, Sn or Sb, HSE06's gap was nearly always narrower than the measured one, by 0.55 eV on average."}, "notes": ["The change that spin–orbit coupling makes to the gap is from HSE06 made self-consistent with it."], "caution": "The crystal's structure or ground state is in some doubt; see the notes after the results.", "values": {"band_gap_eV": 1.7, "gap_type": "direct", "valence_top_at": "Γ", "conduction_bottom_at": "Γ", "least_direct_gap_eV": 1.7, "band_gap_with_spin_orbit_eV": 1.7, "least_direct_gap_with_spin_orbit_eV": 1.7}, "structure": {"origin_choice": 2, "cell": {"a": 8.419, "c": 8.307}, "sites": [["Ba", "4c", 0.25, 0.25, 0.25], ["Sr", "2a", 0.25, 0.75, 0.25], ["Sr", "2b", 0.75, 0.25, 0.25], ["Bi", "4e", 0, 0, 0.5], ["In", "4f", 0, 0, 0], ["O", "8m", 0.0377, 0.9623, 0.253], ["O", "16n", 0.0028, 0.7466, 0.9616]], "relaxed_in": "r²SCAN", "starting_structure": "a calculated one from the Materials Project"}, "ground_state": {"method": "r²SCAN", "program": "dft", "energy_above_hull_meV_per_atom": 13, "band_gap_eV": 0.96, "band_gap_with_spin_orbit_eV": 0.98, "magnetic_order": "none"}, "notes_on_the_results": {"notes": ["The remaining notes are on the crystal's structure and ground state.", "The crystal's relaxation began in space group Pnnn with 40 atoms in the primitive cell, and ended within 0.03 Å of the higher symmetry of space group P4_2/nnm.", "Learned potentials relaxed some other structures of this formula and put them higher, and DFT didn't calculate them, so one may still be lower."]}, "run_times": {"this_property": ["HSE06 single point with band energies (40 atoms, 36 k-points, bands at 7 k-points): 59 s on 32 vCPUs (AMD EPYC).", "HSE06 single point (40 atoms, 8 k-points): 29 s on 16 vCPUs (AMD EPYC).", "HSE06+SOC single point (40 atoms, 8 k-points): 2.1 min on 32 vCPUs (AMD EPYC).", "Together these used 1.8 vCPU-hours."]}}